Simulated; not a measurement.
{"molecule": "SiFCl2", "what": "The cross section and rate for the ionisation of dichlorofluorosilyl radical by electrons, with its polarisability, in the gas", "formula": "Cl2FSi", "about": "Each species is calculated as one molecule in vacuum, in its lowest form found. Molecules are chosen to fill series, and some have never been made.", "series": ["The ions of MFCl2, in the gas", "The ions of SiCl2X, in the gas", "The ions of SiFX2, in the gas", "The ions of SiFₙCl2, in the gas", "The ions of SiF₃₋ₙClₙ, in the gas", "The ions of SiFClₙ, in the gas"], "method": {"structure": "The lowest form found of the neutral, a doublet, from starts that the learned potential OrbMol-v2 proposed. It was relaxed in ωB97X-D3(BJ), in PySCF.", "cross_section": "The binary-encounter-Bethe (BEB) model of Kim and Rudd (Phys. Rev. A 50, 3954), a formula with no fitted constant, on the binding and kinetic energies of Hartree–Fock orbitals from PySCF 2.15.1. Those are in def2-TZVP. The level with the largest share (94%) of the orbital that ωB97X-D3(BJ)'s ion lacks is moved to ωB97M-V's vertical ionisation energy, as is any that lies above that, and the others keep Hartree–Fock's energies, which are often too deep. The rates depend strongly on those levels, so they're rougher than the peak. It's the total over all the ions that a collision gives, but leaves out excitation followed by autoionisation. Orbitals of like energies are listed together. Atoms beyond Ne have that basis uncontracted, and SBKJC core potentials, after Huo and Kim (Chem. Phys. Lett. 319, 576). Ionisation from those cores is left out.", "on_G₀W₀'s_levels": "The same sum, on ωB97X-D3(BJ)'s orbitals in that basis, with their binding energies from PySCF's G₀W₀ (density-fitted, by analytic continuation), and with no level moved. Each estimates a band of the photoelectron spectrum, without spin–orbit coupling, though beyond about 20 eV a real band often breaks up into satellites. Levels that DFT puts deeper than 40 eV only keep DFT's energies, and are marked so. A level's make-up is Löwdin's, in the free atoms' orbitals. Each spin has levels of its own, which only roughly stand for the ion's multiplets.", "dipole_and_polarisability": "ωB97M-V without its VV10 term, in PySCF, with all electrons in x2c-TZVPPall and diffuse functions. The polarisability is the electronic part alone, from the dipole in small static fields."}, "checks_against_measurements": ["On 13 measured peak cross sections of main-group molecules (etchants, CO2 and halides of Si, Ga, Ge and Sn), BEB on Hartree–Fock's levels is off by a mean of 1.54 Å² (20.6%), and it misses the limits that were set beforehand (20% in values, 50% in their differences, and 85% of those with the right sign). Its mean signed error is -9.8%, and its largest is 3.71 Å². Its differences between related molecules are 38% off, and 10 of the 11 that are clearly not zero have the right sign. On those 13, BEB on G₀W₀'s levels is off by 22.7%, and misses the limits too. On 7 more (alcohols, oxides of nitrogen and C2H2), which are too few to judge, the two are off by 12.5% and 20.6%, or 16.1% and 19.5% with a rough value for SiMe4.", "The rates, and the cross sections away from the peak, aren't checked.", "On 240 measured photoelectron bands up to 20 eV, of 50 small closed-shell molecules with no metal (matched in order), G₀W₀ is off by a mean of 0.24 eV (1.6%) and at most 1.0 eV, which passes the limit of 3% that was set beforehand. On 58 measured first bands of closed shells, many with heavy atoms, G₀W₀ is off by a mean of 0.15 eV (1.3%) and at most 0.5 eV, which passes the limit of 3% that was set beforehand. Radicals' aren't checked.", "On 16 measured polarisabilities (of hydrides, halides, three metallocenes and OsO4), ωB97M-V is off by a mean of 0.31 Å³ (3.6%), which passes the limit of 6% that was set beforehand, as do its trends. It had no case like this one, so this counts as unchecked."], "vertical_ionisation_energy_eV": {"ωB97M-V": 9.39, "PBE0-D3(BJ)": 9.6, "r²SCAN-D4": 9.57, "B2GP-PLYP-D3(BJ)": 9.51, "CCSD(T)": 9.51}, "Hartree–Fock_orbitals_[binding_eV,kinetic_eV,electrons]": [[10.6, 23.2, 1, "moved to the ionisation energy"], [13.0, 24.8, 2], [13.4, 24.2, 2], [13.9, 23.4, 3], [14.5, 22.3, 1], [15.0, 27.9, 1], [15.5, 28.1, 1], [17.1, 30.1, 1], [17.9, 33.2, 1], [18.9, 76.7, 3], [19.1, 77.3, 1], [21.0, 66.5, 1], [21.6, 62.1, 1], [30.3, 14.9, 2], [31.0, 13.8, 2], [44.0, 102.4, 2], [716.1, 1013.4, 2]], "BEB_cross_section_Å²": {"10 eV": 0.0556, "12 eV": 0.245, "15 eV": 0.897, "20 eV": 2.91, "30 eV": 5.97, "50 eV": 8.6, "70 eV": 9.23, "100 eV": 9.05, "200 eV": 7.25, "500 eV": 4.29, "1000 eV": 2.61}, "its_peak": {"eV": 76, "Å²": 9.26}, "BEB_rate_coefficient_for_Maxwellian_electrons_m³_per_s": {"kT = 2 eV": {"value": 1.6e-16, "with_the_methods'_highest_and_lowest_ionisation_energies": [1.5e-16, 1.6e-16]}, "kT = 3 eV": {"value": 1.4e-15, "with_the_methods'_highest_and_lowest_ionisation_energies": [1.4e-15, 1.4e-15]}, "kT = 5 eV": {"value": 1e-14, "with_the_methods'_highest_and_lowest_ionisation_energies": [1e-14, 1e-14]}, "kT = 10 eV": {"value": 5.9e-14, "with_the_methods'_highest_and_lowest_ionisation_energies": [5.8e-14, 5.9e-14]}}, "on_G₀W₀'s_levels": {"G₀W₀_levels_[binding_eV,kinetic_eV,electrons,make-up]": [[9.8, 24.9, 1, "31% Si 3p, 31% Cl 3p"], [12.4, 25.6, 2, "98% Cl 3p"], [12.7, 25.2, 2, "98% Cl 3p"], [13.2, 26.3, 2, "88% Cl 3p"], [13.4, 23.3, 1, "90% Cl 3p"], [13.7, 24.6, 1, "82% Cl 3p"], [14.3, 35.6, 1, "73% Cl 3p"], [14.6, 37.0, 1, "72% Cl 3p, 20% F 2p"], [16.1, 56.0, 1, "55% F 2p, 30% Cl 3p"], [16.6, 58.9, 3, "60% F 2p, 24% Cl 3p"], [16.8, 66.7, 2, "74% F 2p"], [19.2, 54.4, 2, "55% F 2p"], [25.8, 15.0, 2, "85% Cl 3s"], [26.5, 14.0, 2, "79% Cl 3s"], [37.8, 102.5, 2, "86% F 2s"], [674.4, 1012.9, 2, "100% F 1s", "DFT's"]], "BEB_cross_section_Å²": {"10 eV": 0.0154, "12 eV": 0.179, "15 eV": 1.09, "20 eV": 3.36, "30 eV": 6.71, "50 eV": 9.54, "70 eV": 10.2, "100 eV": 9.94, "200 eV": 7.93, "500 eV": 4.67, "1000 eV": 2.84}, "its_peak": {"eV": 76, "Å²": 10.2}, "BEB_rate_coefficient_for_Maxwellian_electrons_m³_per_s": {"kT = 2 eV": 1.6e-16, "kT = 3 eV": 1.6e-15, "kT = 5 eV": 1.2e-14, "kT = 10 eV": 6.6e-14}, "agreement": "Its first level, at 9.80 eV, is 4% above ωB97M-V's vertical ionisation energy. Its peak is 10% above that on Hartree–Fock's levels, and its rate at kT = 3 eV is 10% above theirs."}, "in_ωB97M-V": {"dipole_moment_D": 0.9, "mean_polarisability_Å³": 8.19}, "atoms_in_ωB97X-D3(BJ)_Å": "Si 0.000 0.000 0.000; F -0.806 -1.372 -0.089; Cl -1.341 1.527 -0.142; Cl 0.937 0.059 1.807", "run_times": ["ωB97X-D3(BJ) relaxations of a neutral species, with its vibrations, and its single points in four functionals and with spin–orbit coupling, and its ions at that structure, its Hartree–Fock orbitals and its dipole in small fields, in PySCF (4 atoms): 195 s on 4 vCPUs (AMD EPYC).", "ωB97X-D3(BJ) single points of a neutral and its cation, with the neutral's Hartree–Fock orbitals and G0W0 levels, in PySCF (4 atoms): 27 s on 4 vCPUs (AMD EPYC)."]}